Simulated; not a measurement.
{"material": "amorphous Si₈₂B₁₈ oxynitride with 25% N", "nominal_atomic_percent": {"B": 6.67, "N": 15.73, "O": 47.2, "Si": 30.4}, "how_its_cells_were_made": "The learned potential PET-MAD-S 1.6 cooled 6 melts of about 98 atoms (starting temperature 4000 to 4400 K) at 110 to 120 K/ps, with its pressure corrected to DFT's, to 45% of their starting temperature, and then to 300 K in a few ps. VASP, in r²SCAN+rVV10 without spin, then relaxed each glass's atoms and volume at 0 K. Springs kept the hot anions from pairing. So fast a quench leaves more disorder than a real glass has, and the composition may really crystallise or unmix.", "caution": "Some of these results are doubtful; see the notes after them.", "cell": "Number 2 of 6. One cell's values scatter about the glass's.", "atoms_in_the_cell": {"B": 6, "N": 16, "O": 47, "Si": 31}, "structure": {"method": "A learned potential's quench, last relaxed in r²SCAN+rVV10 by our DFT code.", "cubic_cell_side_angstrom": 10.573, "positions_angstrom": {"B": [[7.83, 9.52, 7.77], [0.54, 10.2, 0.09], [10.1, 6.2, 8.22], [0.64, 3.36, 3.8], [10.25, 8.08, 2.52], [1.3, 5.25, 2.18]], "N": [[7.21, 8.56, 3.46], [4.08, 6.51, 7.67], [8.37, 4.53, 1.71], [0.37, 9.15, 2.7], [0.59, 5.23, 0.89], [5.75, 7.44, 5.58], [1.43, 9.77, 7.29], [3.07, 0.44, 9.07], [4.54, 2.93, 8.84], [5.6, 2.18, 6.21], [1.67, 3.14, 9.58], [6.71, 9.93, 6.89], [2.43, 1.9, 6.95], [9.37, 7.06, 2.31], [2.13, 0.03, 4.68], [6.63, 6.68, 1.79]], "O": [[6.01, 3.59, 3.61], [8.08, 8.92, 0.85], [8.47, 3.1, 3.93], [6.81, 6.41, 7.73], [7.26, 5.73, 4.14], [9.08, 10.06, 7.52], [10.03, 7.49, 7.68], [1.0, 3.23, 5.11], [10.27, 1.76, 8.27], [2.82, 5.75, 9.97], [1.76, 7.23, 6.89], [7.18, 5.41, 10.02], [8.14, 1.7, 6.68], [0.65, 5.72, 8.8], [3.74, 10.33, 2.45], [9.52, 3.28, 10.18], [9.24, 6.82, 10.34], [1.79, 9.8, 0.55], [2.42, 6.0, 2.4], [7.02, 3.75, 8.06], [4.79, 9.76, 4.8], [6.42, 0.23, 2.14], [0.78, 4.59, 3.26], [2.3, 4.55, 7.02], [9.09, 5.3, 8.04], [10.28, 9.28, 10.1], [4.72, 6.85, 3.29], [8.61, 1.88, 1.57], [5.32, 4.68, 6.46], [0.28, 0.97, 0.09], [2.52, 8.18, 3.91], [6.81, 0.65, 4.59], [5.11, 4.5, 0.63], [4.63, 1.84, 0.85], [4.17, 9.21, 7.13], [4.69, 9.86, 0.32], [3.08, 8.49, 9.31], [3.06, 5.98, 5.07], [8.86, 0.3, 3.41], [0.18, 2.26, 3.13], [0.23, 8.62, 5.28], [4.42, 1.55, 3.85], [7.82, 8.71, 8.87], [6.89, 2.74, 10.51], [10.54, 0.92, 5.87], [3.59, 3.51, 4.96], [5.07, 6.97, 10.19]], "Si": [[3.77, 6.85, 9.29], [5.02, 2.8, 4.66], [5.28, 3.03, 10.5], [0.15, 2.28, 9.72], [6.25, 7.07, 3.85], [2.93, 2.15, 8.65], [9.5, 1.0, 7.1], [3.72, 0.11, 4.03], [5.57, 3.37, 7.45], [9.5, 5.81, 1.12], [0.59, 8.32, 6.82], [3.18, 9.9, 10.37], [5.99, 5.9, 0.47], [5.42, 9.03, 6.1], [7.33, 10.28, 3.4], [2.94, 9.66, 8.0], [4.95, 0.37, 1.53], [1.43, 4.9, 9.95], [6.8, 0.96, 6.15], [1.25, 9.17, 4.1], [8.28, 3.15, 0.67], [7.57, 5.21, 8.48], [9.18, 1.86, 3.08], [2.78, 6.05, 6.64], [2.35, 3.32, 5.96], [7.5, 4.31, 3.34], [3.18, 6.74, 3.65], [5.54, 6.27, 6.79], [1.52, 0.58, 6.19], [7.78, 7.83, 2.01], [8.89, 8.44, 10.1]]}}, "density": {"method": "The volume that VASP's r²SCAN+rVV10 gave after the learned potential's quench.", "known_error": "It was 4% from the measured density (root mean square) in 45 oxide glasses and dense films.", "g_per_cm3": 2.69}, "thermal_conductivity": {"method": "Calculated by the harmonic theory of Allen and Feldman, in r²SCAN+rVV10 without spin, by our plane-wave PAW DFT code. That relaxed the cell's atoms again at its volume, to 0.003 eV/Å, and found its force constants by perturbation theory, at 500 eV and Γ. They were interpolated to 4×4×4 wavevectors, with the long-ranged forces of the Born charges. A mode's diffusivity sums its couplings to the others by the heat flux, and we gave that sum's delta function a Gaussian's standard deviation of 1.7 meV, which is four spacings of the lower half of the modes. The modes have Bose–Einstein statistics, and the structure is frozen at every temperature. Anharmonicity, the long free paths of sound waves, any electrons' heat and a film's interfaces are left out.", "known_error": "It usually reads low, and it failed its check on films. For about 55 bulk oxide glasses at room temperature, it gave a median 0.8 of the measured value, and 0.65 to 1.1 for eight in ten. About a quarter of those were measured as diffusivities, which we multiplied by our own heat capacities. For 19 oxide and nitride films the median was 0.8 too, but that range was 0.5 to 1.6, and it predicted the changes between one laboratory's films no better than assuming none. In–Zn and In–Ga–Zn oxides read 0.45 to 0.75, and no oxide of Hf or Zr could be checked. Other temperatures are nearly unchecked, and the cold values can be much lower still, as Si₃N₄'s was at 100 K.", "at_300_k_w_per_m_k": 1.05, "along_x_y_and_z_at_300_k_w_per_m_k": [1.08, 1.11, 0.974], "by_temperature_w_per_m_k": {"100 K": 0.439, "150 K": 0.662, "200 K": 0.83, "250 K": 0.956, "300 K": 1.05, "400 K": 1.19, "500 K": 1.27, "600 K": 1.33}}, "dielectric_response": {"method": "Perturbation theory in r²SCAN+rVV10 by our DFT code, on a shifted 2×2×2 mesh, with the ions' part from the harmonic modes at Γ. One soft mode can dominate that part in a cell.", "known_error": "These weren't themselves checked against measurements. In 356 oxide cells both constants were a median 2% above those of a method in VASP, whose static constant erred by about 25% against measured oxides. That one was 1.6 to 1.8 times too high for five of nine films with much La or Zr, and only 0.4 to 0.6 of the four highest measured constants, those of Nb₂O₅, SrTa₂O₆, LaLuO₃ and a bismuth borate.", "electronic_dielectric_constant": 2.81, "static_dielectric_constant": 5.96, "mean_born_charges_e": {"B": 2.26, "N": -2.11, "O": -1.77, "Si": 3.33}}, "notes_on_the_results": {"caution": ["In this cell, as last relaxed in r²SCAN+rVV10 by our DFT code, boron has only two neighbours within 2 Å at 1 of 6 sites. The learned potential's fast quench often leaves such atoms, which a real glass needn't have. In r²SCAN+rVV10, cells with them typically have a harmonic mode at 1,800 to 2,100 cm⁻¹, which cells without them lack."]}, "run_times": ["r²SCAN+rVV10 relaxation, perturbation theory with a field and Allen–Feldman sums in our DFT code (100 atoms): 390 s on 16 vCPUs (AMD EPYC)."]}